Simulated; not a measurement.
{"formula": "Mg16PdAl12", "space_group": "R3m", "property": "orbital make-up of the electronic states", "method": {"name": "r²SCAN, with Löwdin's projections of the states", "program": "our DFT code", "known_error": "In our tests on 61 crystals, our DFT code and VASP agreed within 0.05 eV on a centre and 1 point on a share nine times in ten, but another choice of orbitals often changes a share by 10 to 60% of itself, and typically moves a centre by 0.1 eV, or by 0.3 for an early metal's d and 0.7 for a metal's p."}, "notes": ["Our DFT code projects the states on free atoms' orbitals, made orthogonal by Löwdin's method, and our own script averages over energy, so counts and shares are approximate.", "A shell's centre is the mean energy of the middle 80% of its filled states, over all its element's atoms, and its marks are the means around their 10% and 90% points. Its count includes its share of the bonds, so a formally empty shell has one too.", "Energies are from the Fermi level, and states are counted down to −12 eV, or −17 for Al 3p. A shell may have gaps between its marks, so its centre is a mean and needn't be a level. Weight in a distant band can pull a mark far out, and the centre too.", "Densities of states are of both spins, and are converged to about 5%, except beside narrow peaks and in dips. Those at the Fermi level are averaged over about 0.1 eV, so beside a steep edge they take in its tail."], "caution": "Some of these results are doubtful; see the notes after them.", "structure": {"cell": {"a": 14.556, "c": 9.165}, "sites": [["Mg", "3a", 0, 0, 0], ["Mg", "9b", 0.0923, 0.9077, 0.4955], ["Mg", "9b", 0.1174, 0.8826, 0.8937], ["Mg", "9b", 0.1985, 0.8015, 0.1275], ["Mg", "18c", 0.0412, 0.359, 0.3725], ["Pd", "3a", 0, 0, 0.2843], ["Al", "9b", 0.2059, 0.7941, 0.616], ["Al", "9b", 0.2702, 0.7298, 0.3861], ["Al", "18c", 0.0001, 0.1822, 0.1925]], "relaxed_in": "r²SCAN", "starting_structure": "a calculated one from the Alexandria database"}, "values": {"filled_shells": {"Pd 4d": {"electrons_per_atom": 9.5, "centre_eV": -3.59, "lower_mark_eV": -4.8, "upper_mark_eV": -2.2}, "Al 3p": {"electrons_per_atom": 3.0, "centre_eV": -3.27, "lower_mark_eV": -6.6, "upper_mark_eV": -0.9}}, "states_at_the_fermi_level_per_eV_per_atom": 0.34, "mean_states_per_eV_per_atom_in_ranges_from_the_fermi_level": {"−1.5 to 0 eV": 0.34, "−0.3 to 0 eV": 0.32, "0 to 0.3 eV": 0.34, "0 to 1.5 eV": 0.41}, "shares_at_the_fermi_level_percent": {"Al 3p": 38, "Pd 4d": 2, "the rest": 60}, "states_at_the_fermi_level_per_eV_per_atom_of_its_element": {"Pd 4d": 0.18, "Al 3p": 0.31}}, "ground_state": {"method": "r²SCAN", "program": "our DFT code", "energy_above_hull_meV_per_atom": 37, "magnetic_order": "none"}, "notes_on_the_results": {"notes": ["Within 1.5 eV of the Fermi level the density of states, per eV and atom and averaged over about 0.1 eV, is highest (0.46) at +0.75 eV. Within 1.5 eV of the Fermi level it is lowest (0.26) at −0.35 eV.", "The rest of the states lies in shells that aren't named, such as most elements' outer s, or in no orbital, as between the atoms. At the Fermi level it is so large that the named shells are a poor description. Most metals' empty p shells aren't projected on, so their neighbours' counts and shares take in part of that weight.", "The remaining notes are on the crystal's structure and ground state.", "Another structure of this formula, one from the Materials Project in space group Cm, lies 16 meV per atom below the crystal."]}, "run_times": {"this_property": ["Our DFT code, r²SCAN single point with density of states (29 atoms, 5×5×5 k-mesh, 9×9×9 k-mesh for the density of states): 61 s on 16 vCPUs (AMD EPYC)."]}}